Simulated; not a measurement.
{"formula": "BaSr2Ge3O9", "space_group": "P-1", "property": "Bader charges", "method": {"name": "r²SCAN, with Bader's analysis of the density", "program": "our DFT code", "known_error": "In our tests on over 100 crystals, our DFT code's and VASP's mean charges of an element differed by 0.01 e in the median, and by about 0.3 e at most, in perchlorates, where our DFT code's match a calculation with all the electrons."}, "notes": ["A Bader charge is not an oxidation state: in a salt it's usually smaller, and in an alloy it also counts how the atoms share the space.", "Our own script averages the atoms' charges, and gives any maximum of the density on a bond between two like atoms of a non-metal or metalloid to those atoms.", "The remaining notes are on the crystal's structure and ground state.", "The gap in r²SCAN is typically 20 to 30% too narrow, by our tests."], "values": {"mean_charges_e": {"Ba": 1.65, "Sr": 1.67, "Ge": 2.41, "O": -1.36}, "mean_basin_volumes_Å3": {"Ba": 25.5, "Sr": 16.9, "Ge": 8.1, "O": 16.5}}, "structure": {"cell": {"a": 7.096, "b": 7.099, "c": 10.084, "alpha": 70.09, "beta": 82.9, "gamma": 76.97}, "sites": [["Ba", "2i", 0.0629, 0.1913, 0.1487], ["Sr", "2i", 0.2653, 0.7451, 0.4965], ["Sr", "2i", 0.433, 0.5642, 0.1699], ["Ge", "2i", 0.0951, 0.3472, 0.7849], ["Ge", "2i", 0.2284, 0.2225, 0.5169], ["Ge", "2i", 0.4412, 0.9821, 0.8024], ["O", "2i", 0.0323, 0.3049, 0.6322], ["O", "2i", 0.1002, 0.599, 0.1056], ["O", "2i", 0.1167, 0.1473, 0.4077], ["O", "2i", 0.2257, 0.0975, 0.884], ["O", "2i", 0.234, 0.5308, 0.7472], ["O", "2i", 0.3515, 0.9864, 0.6408], ["O", "2i", 0.3753, 0.3979, 0.4452], ["O", "2i", 0.3795, 0.8746, 0.239], ["O", "2i", 0.4765, 0.2624, 0.0906]], "relaxed_in": "r²SCAN", "starting_structure": "a calculated one from the Open Quantum Materials Database"}, "ground_state": {"method": "r²SCAN", "program": "our DFT code", "energy_above_hull_meV_per_atom": 0, "magnetic_order": "none"}, "run_times": {"this_property": ["Our DFT code, r²SCAN single point with Bader charges (30 atoms, 90 k-points): 23 s on 16 vCPUs (AMD EPYC)."]}}